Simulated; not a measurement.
{"material": "amorphous AlScO₃ on In₂AsP", "family": "amorphous insulators on silicon, germanium and other cubic channels", "design": {"channel": "In2AsP", "host": "Al", "guest": "Sc", "share": 0.5, "nitrogen": 0}, "what": "one cell of amorphous AlScO₃", "formula": "Al23Sc23O69", "method": "Quenched from the melt with the learned potential PET-MAD, which also gave the vibrations, and relaxed with its cell in r²SCAN (our DFT code). The gap with vibrations is from one snapshot, so its difference from the gap at rest is noisy. A gap is at Γ. It passes over one filled level for every 20 anions, and up to as many empty ones that are spread over fewer than ten atoms. The number of empty levels that are passed over is 3 in r²SCAN, 0 in HSE06, and in dielectric-dependent PBE0 0 at rest and 0 in the snapshot. So those four gaps may not all end on the same level. With no empty level passed over in each, and the same filled ones, the gaps would be 4.33, 5.62, 6.76 and 6.65 eV. Our DFT code is version 0.2.0, and VASP is version 6.6.1, in our patched build r10. PET-MAD gives forces in two ways, as the gradient of its energy and by a quicker direct prediction, which needn't agree with it. This cell was quenched with the gradient, and the glasses in the method's own check against measurements with the direct forces. The optical permittivity is from r²SCAN in VASP.", "check_against_measurements": {"summary": "This method failed its check, against internal photoemission from one group on 12 channels and photoemission from seven groups on silicon. Between channels, a change in the insulator's conduction edge over the channel's valence edge was 0.68 eV off (root mean square), where 0.5 was allowed and predicting no change gives 0.70. A change of insulator was 0.69 eV off for electrons, against 0.64, and 0.87 for holes, against 0.92. Without silica, both were about twice as far off as predicting no change. Against internal photoemission, the conduction edges of insulators other than silica lay 0.5 eV too low on silicon, on average, and 0.5 eV too high on germanium. Barriers for holes were 0.7 eV too high on average, and Al₂O₃'s and HfO₂'s on silicon 0.9 to 2.3 eV too high. Nine of the alloy channels weren't compared, SiGe among them. The channel's gap, which the barrier for electrons subtracts, is unchecked, as are the density, the permittivity and the bonds.", "properties": {}}, "caveats": ["By our own rule, a cell is partly crystallised if its cations' strongest Bragg peak is over half a perfect crystal's. Glassy ones have 0.15 to 0.4 of it, and some lie between.", "The hybrid's gaps of these glasses can miss those of real films by about 2 eV either way. Silica's is 9.9 eV against a measured 8.9 (Afanas'ev and Stesmans, 2000)."], "quench_ps": 14.1, "partly_crystallised": false, "density_g_cm3": 3.381, "optical_permittivity_zz": 3.487, "gap_ev": {"r2scan": 4.703, "hse06": 5.621, "dielectric_dependent_pbe0": 6.764, "dielectric_dependent_pbe0_with_vibrations": 6.654}, "cations": {"Al": {"anions_around": 4.304, "median_bond_angstrom": 1.788}, "Sc": {"anions_around": 6.043, "median_bond_angstrom": 2.123}}, "largest_force_left_ev_angstrom": 0.058, "structure_from_learned_potential": {"lattice_angstrom": [[11.08, 0.0, 0.0], [0.0, 11.08, 0.0], [0.0, 0.0, 11.08]], "sites_fractional": [["O", 0.9495, 0.2315, 0.6068], ["Sc", 0.7622, 0.1742, 0.497], ["Sc", 0.057, 0.1276, 0.4917], ["O", 0.5684, 0.2136, 0.1445], ["O", 0.6096, 0.2376, 0.6038], ["O", 0.2603, 0.9469, 0.5048], ["O", 0.7115, 0.5835, 0.5746], ["Al", 0.7988, 0.6814, 0.6663], ["O", 0.2804, 0.3896, 0.295], ["O", 0.5921, 0.1121, 0.8759], ["O", 0.7919, 0.3664, 0.4865], ["O", 0.269, 0.1899, 0.1206], ["O", 0.6013, 0.716, 0.1205], ["O", 0.9991, 0.8286, 0.8407], ["O", 0.4736, 0.5294, 0.4789], ["Sc", 0.0058, 0.6945, 0.226], ["Sc", 0.5733, 0.9033, 0.4756], ["O", 0.5306, 0.9882, 0.6695], ["O", 0.396, 0.1581, 0.5916], ["Sc", 0.7467, 0.8185, 0.1404], ["Al", 0.5881, 0.2378, 0.9862], ["Al", 0.8314, 0.0962, 0.247], ["Sc", 0.5515, 0.05, 0.2353], ["Sc", 0.253, 0.6082, 0.0655], ["Al", 0.5474, 0.5727, 0.0687], ["O", 0.7692, 0.2379, 0.2842], ["Al", 0.6286, 0.3383, 0.2442], ["Al", 0.4851, 0.9965, 0.9281], ["Al", 0.4976, 0.1836, 0.4654], ["O", 0.3921, 0.628, 0.1873], ["O", 0.0843, 0.3942, 0.772], ["O", 0.1913, 0.2645, 0.5144], ["O", 0.9669, 0.47, 0.95], ["O", 0.5042, 0.8497, 0.8606], ["O", 0.4268, 0.5861, 0.9552], ["Al", 0.1967, 0.8833, 0.1047], ["O", 0.0491, 0.8293, 0.1136], ["O", 0.9812, 0.5134, 0.6209], ["O", 0.7464, 0.4621, 0.2284], ["Sc", 0.1919, 0.5182, 0.6819], ["O", 0.7213, 0.3165, 0.9587], ["Al", 0.5869, 0.8478, 0.7261], ["O", 0.8715, 0.6329, 0.8036], ["O", 0.9426, 0.0739, 0.8473], ["Al", 0.6986, 0.426, 0.845], ["O", 0.7247, 0.9921, 0.1981], ["O", 0.8876, 0.0643, 0.3971], ["O", 0.994, 0.965, 0.584], ["Sc", 0.8904, 0.385, 0.3117], ["Al", 0.1678, 0.3707, 0.4049], ["Al", 0.9571, 0.4936, 0.7946], ["Al", 0.2816, 0.0112, 0.3531], ["O", 0.3121, 0.3806, 0.7087], ["O", 0.1749, 0.6361, 0.8463], ["O", 0.8991, 0.7187, 0.547], ["Sc", 0.9742, 0.9796, 0.0015], ["O", 0.9924, 0.3582, 0.1459], ["Al", 0.0818, 0.3789, 0.0101], ["Sc", 0.3593, 0.7302, 0.8521], ["O", 0.5586, 0.3154, 0.3908], ["O", 0.3226, 0.71, 0.4621], ["Sc", 0.607, 0.4254, 0.549], ["Sc", 0.8202, 0.4793, 0.0612], ["O", 0.1566, 0.0047, 0.0143], ["O", 0.8809, 0.6557, 0.0722], ["Sc", 0.3141, 0.5682, 0.339], ["Al", 0.8944, 0.7355, 0.9298], ["O", 0.729, 0.8326, 0.4676], ["O", 0.0366, 0.2886, 0.3606], ["O", 0.9337, 0.5615, 0.3717], ["O", 0.1273, 0.7065, 0.6173], ["O", 0.5224, 0.7692, 0.6057], ["Sc", 0.4409, 0.8065, 0.1681], ["O", 0.1407, 0.0803, 0.3343], ["Al", 0.1974, 0.7992, 0.4973], ["O", 0.4516, 0.3147, 0.9523], ["Sc", 0.4257, 0.446, 0.8301], ["O", 0.071, 0.7686, 0.402], ["O", 0.58, 0.4371, 0.7425], ["Sc", 0.7727, 0.6562, 0.4132], ["O", 0.7593, 0.0702, 0.6586], ["O", 0.6752, 0.5385, 0.9615], ["O", 0.3664, 0.6068, 0.7089], ["Sc", 0.3672, 0.3413, 0.13], ["O", 0.6188, 0.0766, 0.4294], ["Sc", 0.8829, 0.958, 0.726], ["O", 0.8491, 0.7758, 0.2868], ["O", 0.1853, 0.1347, 0.709], ["Al", 0.027, 0.6214, 0.4995], ["O", 0.8224, 0.8682, 0.9838], ["Sc", 0.0936, 0.1935, 0.1993], ["O", 0.7415, 0.8175, 0.7305], ["O", 0.527, 0.4391, 0.1581], ["O", 0.297, 0.7874, 0.0234], ["O", 0.2307, 0.4322, 0.0342], ["O", 0.1627, 0.6095, 0.2182], ["Al", 0.6175, 0.1182, 0.7117], ["Al", 0.1248, 0.7672, 0.7674], ["Sc", 0.3237, 0.008, 0.6874], ["Al", 0.2402, 0.1317, 0.974], ["O", 0.165, 0.516, 0.4755], ["Al", 0.4279, 0.6505, 0.5677], ["O", 0.8285, 0.4001, 0.7524], ["O", 0.4071, 0.1074, 0.3499], ["Sc", 0.0377, 0.212, 0.7804], ["O", 0.352, 0.0678, 0.8761], ["O", 0.9517, 0.093, 0.1447], ["O", 0.5192, 0.877, 0.3112], ["Sc", 0.9091, 0.8801, 0.4417], ["Al", 0.8927, 0.3798, 0.6058], ["O", 0.2573, 0.854, 0.7556], ["O", 0.113, 0.2319, 0.9505], ["Al", 0.2779, 0.2473, 0.6391], ["O", 0.2827, 0.9011, 0.2366], ["O", 0.4907, 0.9691, 0.0818]]}, "structure_after_r2scan": {"lattice_angstrom": [[11.196, -0.049, 0.06], [-0.049, 11.257, -0.058], [0.06, -0.058, 10.752]], "sites_fractional": [["O", 0.9497, 0.2338, 0.6136], ["Sc", 0.7629, 0.176, 0.5], ["Sc", 0.0519, 0.1277, 0.4861], ["O", 0.5685, 0.2134, 0.146], ["O", 0.6117, 0.2352, 0.6092], ["O", 0.2597, 0.9446, 0.5047], ["O", 0.7108, 0.5845, 0.5694], ["Al", 0.7948, 0.6836, 0.6639], ["O", 0.2774, 0.3881, 0.2924], ["O", 0.5927, 0.1101, 0.8806], ["O", 0.7949, 0.3645, 0.4879], ["O", 0.2774, 0.1893, 0.1184], ["O", 0.6004, 0.7163, 0.1264], ["O", 0.0013, 0.8293, 0.8383], ["O", 0.4737, 0.5285, 0.4753], ["Sc", 0.0096, 0.6938, 0.2235], ["Sc", 0.5803, 0.904, 0.4781], ["O", 0.5333, 0.9856, 0.6694], ["O", 0.3971, 0.1584, 0.597], ["Sc", 0.7455, 0.8195, 0.1406], ["Al", 0.5871, 0.2393, 0.9853], ["Al", 0.8305, 0.0985, 0.244], ["Sc", 0.5534, 0.0506, 0.2365], ["Sc", 0.2512, 0.6065, 0.0547], ["Al", 0.5376, 0.5761, 0.076], ["O", 0.7712, 0.2407, 0.2767], ["Al", 0.6295, 0.3393, 0.2435], ["Al", 0.4854, 0.9962, 0.9301], ["Al", 0.5005, 0.182, 0.4692], ["O", 0.3947, 0.6241, 0.1811], ["O", 0.0761, 0.3944, 0.8021], ["O", 0.189, 0.2622, 0.5176], ["O", 0.9628, 0.4885, 0.9646], ["O", 0.5055, 0.8499, 0.8653], ["O", 0.4264, 0.5876, 0.9503], ["Al", 0.1988, 0.8809, 0.1024], ["O", 0.0526, 0.825, 0.1069], ["O", 0.9899, 0.5077, 0.6273], ["O", 0.7455, 0.4675, 0.2388], ["Sc", 0.1884, 0.5167, 0.687], ["O", 0.7156, 0.3228, 0.9587], ["Al", 0.5882, 0.8474, 0.7281], ["O", 0.8691, 0.6375, 0.8026], ["O", 0.945, 0.0722, 0.8489], ["Al", 0.6905, 0.4295, 0.8439], ["O", 0.7256, 0.9925, 0.1986], ["O", 0.8848, 0.0657, 0.3971], ["O", 0.992, 0.9668, 0.5828], ["Sc", 0.8955, 0.3813, 0.3041], ["Al", 0.1667, 0.3676, 0.4066], ["Al", 0.951, 0.4993, 0.8024], ["Al", 0.2813, 0.0146, 0.3522], ["O", 0.3008, 0.379, 0.7128], ["O", 0.1736, 0.6372, 0.851], ["O", 0.901, 0.7132, 0.545], ["Sc", 0.9784, 0.9782, 0.0032], ["O", 0.0012, 0.3542, 0.1413], ["Al", 0.0819, 0.3837, 0.9908], ["Sc", 0.3648, 0.7317, 0.847], ["O", 0.5606, 0.3129, 0.3936], ["O", 0.3235, 0.7083, 0.4569], ["Sc", 0.6076, 0.4263, 0.5458], ["Sc", 0.8081, 0.4956, 0.0622], ["O", 0.16, 0.0037, 0.0156], ["O", 0.8679, 0.6674, 0.0735], ["Sc", 0.313, 0.5638, 0.3357], ["Al", 0.8939, 0.7416, 0.9283], ["O", 0.7309, 0.8274, 0.4686], ["O", 0.0353, 0.2869, 0.3624], ["O", 0.9399, 0.5585, 0.3676], ["O", 0.129, 0.7051, 0.6153], ["O", 0.5195, 0.7669, 0.6094], ["Sc", 0.4392, 0.8063, 0.1718], ["O", 0.1436, 0.0843, 0.3304], ["Al", 0.1999, 0.7976, 0.4919], ["O", 0.4539, 0.314, 0.9469], ["Sc", 0.421, 0.4461, 0.829], ["O", 0.0724, 0.767, 0.3981], ["O", 0.5749, 0.4401, 0.7379], ["Sc", 0.7786, 0.6475, 0.4043], ["O", 0.7598, 0.0681, 0.6599], ["O", 0.6667, 0.543, 0.9607], ["O", 0.36, 0.603, 0.7051], ["Sc", 0.3662, 0.3416, 0.1257], ["O", 0.6204, 0.0774, 0.4299], ["Sc", 0.8813, 0.9569, 0.7281], ["O", 0.8534, 0.7741, 0.286], ["O", 0.1881, 0.1328, 0.7169], ["Al", 0.0296, 0.6195, 0.5002], ["O", 0.8245, 0.8741, 0.9811], ["Sc", 0.0958, 0.1984, 0.1866], ["O", 0.7402, 0.8178, 0.7311], ["O", 0.528, 0.4376, 0.1588], ["O", 0.2995, 0.7859, 0.0217], ["O", 0.2337, 0.4312, 0.0222], ["O", 0.1652, 0.6096, 0.2141], ["Al", 0.619, 0.1148, 0.7138], ["Al", 0.1277, 0.7663, 0.7689], ["Sc", 0.3226, 0.0064, 0.6867], ["Al", 0.2425, 0.1285, 0.9714], ["O", 0.1657, 0.5131, 0.476], ["Al", 0.4275, 0.6495, 0.5638], ["O", 0.8242, 0.4092, 0.7551], ["O", 0.4088, 0.1065, 0.3522], ["Sc", 0.0382, 0.2072, 0.7845], ["O", 0.3556, 0.0642, 0.8754], ["O", 0.9532, 0.0941, 0.1438], ["O", 0.5178, 0.8801, 0.3147], ["Sc", 0.9065, 0.8772, 0.4405], ["Al", 0.8943, 0.3794, 0.609], ["O", 0.2597, 0.8514, 0.7551], ["O", 0.114, 0.2261, 0.9593], ["Al", 0.2776, 0.2441, 0.6421], ["O", 0.2811, 0.8989, 0.2389], ["O", 0.488, 0.9664, 0.0861]]}, "run_times": ["r²SCAN and HSE06 on the channel's crystal in our DFT code (8 atoms): 118 s on 16 vCPUs (AMD EPYC).", "melt and quench of the insulator on the channel with PET-MAD, 10 runs (265 atoms): 601 to 2,097 s each on 16 vCPUs (AMD EPYC, Intel Xeon).", "r²SCAN relaxation of the stack in our DFT code, 10 runs (265 atoms): 243 to 558 s each on 16 vCPUs (AMD EPYC, Intel Xeon).", "melt, quench and vibrations of the glass with PET-MAD, on its energy's gradient, 6 runs (115 atoms): 4,262 to 4,514 s each on 4 vCPUs (AMD EPYC).", "r²SCAN relaxation of the glass in our DFT code, 6 runs (115 atoms): 136 to 219 s each on 16 vCPUs (AMD EPYC, Intel Xeon).", "levels of the glass in our DFT code, once with HSE06 and twice with dielectric-dependent PBE0, 6 runs (115 atoms): 196 to 731 s each on 16 vCPUs (AMD EPYC, Intel Xeon)."]}